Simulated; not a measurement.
{"formula": "Sc6Se5S", "space_group": "C2/m", "property": "surface energy and work function", "of": {"face": "(1 3 1)", "termination": "Sc, with Sc4Se5S at 0.26 Å beneath it as cut"}, "method": {"name": "r²SCAN on a slab", "program": "dft", "known_error": "In our r²SCAN tests, work functions were 0.2 eV too low on average and up to 0.7 (37 faces of 16 crystals), and five elements' mean surface energies within 21% of measurement; compounds' are untested."}, "notes": ["The surface stress is rough: in our test on one face of a metal, it went from 0.8 to 1.9 N/m with the mesh and the thickness.", "The cut breaks 11.3 Sc–Se (2.72 to 2.93 Å), 9.0 Sc–Sc (3.46 to 3.51 Å) and 2.3 Sc–S (2.46 Å) bonds per nm², for the two new faces together.", "The slab is bare and stoichiometric. A learned potential (PET-OMat) chose its cut and starting positions, from which r²SCAN relaxed it. A reconstruction may have been missed, and no other thickness was tried."], "structure": {"cell": {"a": 6.66, "b": 11.541, "c": 6.645, "beta": 109.28}, "sites": [["Sc", "4i", 0.2768, 0, 0.7315], ["Sc", "8j", 0.2259, 0.3499, 0.729], ["Se", "2a", 0, 0, 0], ["Se", "4g", 0, 0.3277, 0], ["Se", "4h", 0, 0.166, 0.5], ["S", "2d", 0, 0.5, 0.5]], "relaxed_in": "r²SCAN", "starting_structure": "a calculated one from the Alexandria database", "slab": {"atoms": 48, "thickness_A": 10.9, "surface_cell": {"a": 8.6, "b": 10.85, "gamma": 108.3}}}, "values": {"surface_energy_J_per_m2": 0.59, "work_function_eV": 2.93, "tensile_surface_stress_averaged_over_directions_N_per_m": 2.5, "outer_atoms_move_out_from_slab_middle_A": {"Sc": -0.48}}, "ground_state": {"method": "r²SCAN", "program": "dft", "energy_above_hull_meV_per_atom": 14, "magnetic_order": "none"}, "run_times": {"this_property": ["The learned potential PET-OMat, first guess at the structure, which DFT may not use (12 atoms): 7 s on 4 vCPUs (Intel Xeon).", "The learned potential PET-OMat, screening and relaxations of candidate slabs, 3 runs (at most 112 atoms): from 39 s (1 face) to 4.7 min (17 faces) on 16 vCPUs (AMD EPYC), summing to 6.2 min.", "r²SCAN relaxation in a fixed cell, 2 runs (cell with vacuum): 25 s (24 atoms, 36 k-points, 4 steps) and 28 s (48 atoms, 20 k-points, 5 steps) on 16 vCPUs (AMD EPYC).", "r²SCAN relaxation in a fixed cell (48 atoms, 20 k-points, cell with vacuum, 4 steps): 5 s on one H100 GPU.", "r²SCAN single point, 2 runs: 5.3 min (12 atoms, 840 k-points) and 12 min (48 atoms, 40 k-points, cell with vacuum) on 4 vCPUs.", "r²SCAN single point (12 atoms, 960 k-points): 4 s on one H100 GPU.", "r²SCAN single point, 3 runs: from 31 s (24 atoms, 81 k-points, cell with vacuum) to 70 s (48 atoms, 35 k-points, cell with vacuum) on 16 vCPUs (AMD EPYC), summing to 2.4 min.", "Together these used 3.7 vCPU-hours and 9 s of an H100.", "These runs were for 3 cuts of its faces together."]}}